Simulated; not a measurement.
{"formula": "Ag3OF", "space_group": "C2/m", "property": "Bader charges", "method": {"name": "r²SCAN, with Bader's analysis of the density", "program": "our DFT code", "known_error": "In our tests on over 100 crystals, our DFT code's and VASP's mean charges of an element differed by 0.01 e in the median, and by about 0.3 e at most, in perchlorates, where our DFT code's match a calculation with all the electrons."}, "notes": ["Sites are numbered by element in the order of the structure's list, and are given only where an element's atoms differ by 0.05 e or more.", "A Bader charge is not an oxidation state: in a salt it's usually smaller, and in an alloy it also counts how the atoms share the space.", "Our own script averages the atoms' charges, and gives any maximum of the density on a bond between two like atoms of a non-metal or metalloid to those atoms.", "Electrons between the atoms, as in an electride, count as an atom's unless the density has a maximum there.", "The remaining notes are on the crystal's structure and ground state.", "r²SCAN puts Cu's and Ag's filled d levels too high, so such a compound's gap is typically 0.8 to 1.5 eV too narrow, and can close."], "values": {"mean_charges_e": {"Ag": 0.57, "O": -0.99, "F": -0.73}, "charges_of_unlike_sites_e": {"Ag1": 0.54, "Ag2": 0.55, "Ag3": 0.63}, "mean_basin_volumes_Å3": {"Ag": 17.4, "O": 11.0, "F": 11.3}}, "structure": {"cell": {"a": 11.05, "b": 4.446, "c": 6.892, "beta": 118.45}, "sites": [["Ag", "4i", 0.0616, 0, 0.3443], ["Ag", "4i", 0.3257, 0, 0.3391], ["Ag", "4i", 0.3448, 0, 0.872], ["O", "4i", 0.4624, 0, 0.6941], ["F", "4i", 0.1736, 0, 0.9711]], "relaxed_in": "r²SCAN", "starting_structure": "a calculated one from the Alexandria database"}, "ground_state": {"method": "r²SCAN", "program": "our DFT code", "energy_above_hull_meV_per_atom": 62, "magnetic_order": "none"}, "run_times": {"this_property": ["Our DFT code, r²SCAN single point with Bader charges (10 atoms, 672 k-points): 11 s on 16 vCPUs (AMD EPYC)."]}}